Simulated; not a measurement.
{"formula": "Ho3Ag3Ga8", "space_group": "Immm", "property": "relaxed structure and formation energy", "method": {"name": "r²SCAN", "program": "our DFT code", "known_error": "On compounds of trivalent lanthanides with 4f in the core in our tests, it missed measured volumes by 1.5% and five formation enthalpies by 0.1 eV per atom on average. Its competing phases and elements may have used one too. Put on one zero, their energies agreed within 0.13 meV per atom in nine of ten, but about one magnetic run in fifty ended in another state."}, "notes": ["A learned potential took the relaxation's first steps, and DFT finished it. No distortion of lower symmetry was looked for, except any that an order of spins or orbitals brings, so the crystal may be unstable against one.", "The hull is built from a list of measured and predicted phases of these elements, in the same method. Most of those were relaxed by a learned potential and then loosely by DFT, which in a few left the potential's cell as it was.", "The states at the Fermi level are averaged over about 0.1 eV.", "A label such as Ho1 counts that element's sites, in the structure's order.", "The formation energy is relative to hcp Ho (taken without spin, though weak 5d moments would lower it by about 20 meV per atom), fcc Ag and α-Ga.", "Our list of phases has no other structure of this formula, so none was compared.", "Ho is calculated as trivalent, with its 4f electrons held in the core, so their moment and levels are left out. Its PAW file is pslibrary's, regenerated with an added f projector that was set by agreement with VASP.", "Holding 4f in the core leaves false steps in formation energy from one lanthanide to the next. The energy above the hull mostly cancels these steps. A frozen 4f shell overstates the lanthanides' contraction. In our r²SCAN tests against measured cells, insulators' volumes were typically 2% too large with Pr or Nd and 1 to 2% too small with Dy to Tm, against 0.5% too large with Y, La or Lu."], "values": {"formation_energy_eV_per_atom": -0.499, "energy_above_hull_meV_per_atom": 0, "band_gap_eV": 0.0, "states_at_fermi_level_per_eV_per_atom": 0.2, "unenhanced_sommerfeld_coefficient_mJ_per_K2_per_mol_of_atoms": 0.46, "density_g_per_cm3": 8.81, "volume_Å3_per_atom": 18.53, "magnetic_order_without_4f_moments": "none", "dimensions_of_bonding": 3, "is_polar": false, "nearest_neighbours_Å": {"Ga–Ga": 2.47, "Ag–Ga": 2.62, "Ho–Ga": 3.06}, "neighbours": {"Ho1": "12 Ga (8 at 3.20 and 4 at 3.24 Å) and 4 Ag at 3.58 Å", "Ho2": "10 Ga (8 at 3.06 and 2 at 3.35 Å) and 4 Ag (2 at 3.16 and 2 at 3.33 Å)", "Ag1": "4 Ga at 2.77 Å, 4 Ag at 2.83 Å and 4 Ho at 3.33 Å [cuboctahedron]", "Ag2": "6 Ga (2 at 2.62 and 4 at 2.82 Å), 2 Ag at 2.83 Å and 4 Ho (2 at 3.16 and 2 at 3.58 Å)", "Ga1": "3 Ga (2 at 2.57 and 1 at 2.67 Å), 3 Ag (1 at 2.77 and 2 at 2.82 Å) and 4 Ho (2 at 3.06, 1 at 3.24 and 1 at 3.35 Å)", "Ga2": "4 Ga (1 at 2.47, 2 at 2.57 and 1 at 2.67 Å), 1 Ag at 2.62 Å and 4 Ho (2 at 3.06 and 2 at 3.20 Å)"}, "shortest_distances_of_other_pairs_Å": {"Ho–Ho": 3.87}, "lowest_mixture_of_other_formulas": [{"formula": "HoGa2", "space_group": "P6/mmm", "share_of_atoms": 0.379, "formation_energy_eV_per_atom": -0.751, "structure_is_from": "the Materials Project"}, {"formula": "Ho4AgGa12", "space_group": "Im-3m", "share_of_atoms": 0.374, "formation_energy_eV_per_atom": -0.541, "structure_is_from": "Alexandria"}, {"formula": "Ag7Ga2", "space_group": "P-62m", "share_of_atoms": 0.247, "formation_energy_eV_per_atom": -0.014, "structure_is_by_analogy": true}], "energy_above_that_mixture_meV_per_atom": -9}, "structure": {"cell": {"a": 4.263, "b": 9.476, "c": 12.842}, "sites": [["Ho", "2a", 0, 0, 0], ["Ho", "4i", 0, 0, 0.301], ["Ag", "2d", 0.5, 0, 0.5], ["Ag", "4h", 0, 0.1969, 0.5], ["Ga", "8l", 0, 0.2811, 0.1432], ["Ga", "8l", 0, 0.3696, 0.3408]], "relaxed_in": "r²SCAN", "before_relaxation": {"source": "a calculated one from the Materials Project", "space_group": "Immm", "cell": {"a": 4.372, "b": 9.54, "c": 12.853}, "sites": [["Ho", "2a", 0, 0, 0], ["Ho", "4i", 0, 0, 0.2958], ["Ag", "2d", 0.5, 0, 0.5], ["Ag", "4h", 0, 0.1887, 0.5], ["Ga", "8l", 0, 0.2808, 0.1423], ["Ga", "8l", 0, 0.3691, 0.3426]]}}, "notes_on_the_results": {"notes": ["The relaxed crystal is itself among the listed phases, one from the Materials Project, and the Materials Project or the COD lists a sample in its space group.", "No lower state came from starting with parallel spins.", "Its electrons could fill whole bands, but these overlap the next by at least 0.79 eV."]}, "run_times": {"relaxation_and_ground_state": ["The learned potential PET-OMat, first guess at the structure, which DFT may not use (14 atoms): 11 s on 4 vCPUs (AMD EPYC).", "Our DFT code, r²SCAN single point, 2 runs (14 atoms): 14 s (135 k-points, light settings) and 22 s (40 k-points, spin-polarised) on 4 vCPUs (AMD EPYC).", "Our DFT code, r²SCAN single point, 3 runs (14 atoms): from 12 s (135 k-points, spin-polarised, light settings) to 18 s (400 k-points) on 16 vCPUs (AMD EPYC), summing to 44 s.", "Our DFT code, r²SCAN relaxation, 2 runs (14 atoms): 17 s (135 k-points, 5 steps) and 25 s (400 k-points, 4 steps) on 16 vCPUs (AMD EPYC).", "Our DFT code, r²SCAN single point with band energies (14 atoms, 189 k-points, bands at 161 k-points): 19 s on 16 vCPUs (AMD EPYC).", "Together these used 31 vCPU-minutes."]}}